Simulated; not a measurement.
{"formula": "Ca3MgBr6Cl2", "space_group": "C2/m", "property": "effective masses", "method": {"name": "r²SCAN+rVV10 without spin–orbit coupling or phonons, as the bare bands' conductivity masses, averaged over each edge's carriers at 300 K", "program": "The DFT code and BoltzTraP2 26.3.1", "known_error": "In our tests against HSE06 with spin–orbit coupling, r²SCAN's mean masses were 8% off for the electrons of 12 semiconductors and 13% off for the holes of nine, which were mostly too light."}, "notes": ["A carrier's mass is the harmonic mean over directions.", "The distance to the next band is the least at one k-point, among the states within 0.1 eV of the edge.", "The remaining notes are on the crystal's structure and ground state.", "The gap of a halide in r²SCAN+rVV10 is typically 25 to 35% too narrow, by our tests."], "values": {"electron_mass_mₑ": 0.53, "electron_masses_by_direction_mₑ": {"along b": 0.43, "at 7° from the normal to the bc plane": 0.45, "at 7° from c": 0.86}, "electron_density_of_states_mass_mₑ": 0.53, "effective_density_of_conduction_states_at_300_K_per_cm3": 9.7e+18, "conduction_bottom_at": "Γ", "distance_to_the_next_conduction_band_eV": 0.4, "hole_mass_mₑ": 2.3, "hole_masses_by_direction_mₑ": {"at 10° from the normal to the ab plane": 1.1, "along b": 3.5, "at 10° from a": 7.6}, "hole_density_of_states_mass_mₑ": 3.0, "effective_density_of_valence_states_at_300_K_per_cm3": 1.3e+20, "valence_top_at": "Γ", "distance_to_the_next_valence_band_eV": 0.03}, "structure": {"cell": {"a": 13.918, "b": 8.107, "c": 6.24, "beta": 93.31}, "sites": [["Ca", "2a", 0, 0, 0], ["Ca", "4f", 0.25, 0.25, 0.5], ["Mg", "2d", 0, 0.5, 0.5], ["Br", "4i", 0.3496, 0, 0.7446], ["Br", "8j", 0.0833, 0.2612, 0.7497], ["Cl", "4i", 0.1679, 0, 0.2554]], "relaxed_in": "r²SCAN+rVV10", "starting_structure": "a calculated one from the Alexandria database"}, "ground_state": {"method": "r²SCAN+rVV10", "program": "dft", "energy_above_hull_meV_per_atom": 27, "magnetic_order": "none"}, "run_times": {"this_property": ["r²SCAN+rVV10 single point with band energies, 6 runs (12 atoms, 30 k-points): from 8 s (bands at 258 k-points) to 29 s (bands at 320 k-points) on 16 vCPUs, summing to 90 s.", "BoltzTraP2, band interpolation and Boltzmann transport (12 atoms, 6 bands, 622 irreducible k-points): 19 s on 4 vCPUs (Intel Xeon).", "Together these used 25 vCPU-minutes."]}}